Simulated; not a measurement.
{"formula": "CuC10N2H6I4Cl2", "space_group": "P-1", "property": "refractive index and optical absorption", "method": {"name": "r²SCAN+rVV10 by independent particles, moved to HSE06's gap, without excitons, local fields, phonons or spin–orbit coupling", "program": "dft", "known_error": "We have no test on magnets, and in our tests on 54 other crystals with direct gaps over 1.2 eV, it missed the refractive index measured below the gap by 3% on average."}, "notes": ["The onsets share the error of HSE06's gap. In our tests on 44 magnetic insulators of 3d metals, HSE06 missed the measured gap, mostly an edge of absorption, by 0.7 eV on average, and was usually too wide.", "Coordinates of k are in the reciprocal axes of the conventional cell.", "The remaining notes are on the crystal's structure and ground state.", "Without a U, the gap in r²SCAN+rVV10 of a compound with moments on an open d shell can be several times too narrow.", "r²SCAN+rVV10 can choose the wrong magnetic order, or give one to a crystal that really has none."], "caution": "The crystal's structure or ground state is in some doubt; see the notes after the results.", "structure": {"cell": {"a": 6.587, "b": 8.393, "c": 8.775, "alpha": 70.28, "beta": 72.81, "gamma": 88.94}, "sites": [["Cu", "1a", 0, 0, 0], ["C", "2i", 0.065, 0.3949, 0.1807], ["C", "2i", 0.1015, 0.2761, 0.0999], ["C", "2i", 0.1382, 0.6056, 0.7125], ["C", "2i", 0.2513, 0.8346, 0.7817], ["C", "2i", 0.2983, 0.7231, 0.693], ["N", "2i", 0.0539, 0.8345, 0.8825], ["H", "2i", 0.1687, 0.5148, 0.647], ["H", "2i", 0.1923, 0.4858, 0.1621], ["H", "2i", 0.3708, 0.9269, 0.7727], ["I", "2i", 0.407, 0.257, 0.9483], ["I", "2i", 0.3918, 0.2589, 0.4691], ["Cl", "2i", 0.0849, 0.811, 0.2268]], "relaxed_in": "r²SCAN+rVV10", "starting_structure": "a measured one from the Crystallography Open Database"}, "values": {"refractive_index_at_long_wavelengths": 1.91, "electronic_permittivity": 3.65, "refractive_index_at_589_nm": 1.97, "refractive_index_at_589_nm_by_polarisation": {"at 44° from c": 1.76, "at 25° from b": 1.91, "at 38° from a": 2.23}, "birefringence_at_long_wavelengths": 0.423, "birefringence_at_589_nm": 0.469, "abbe_number": 18, "onset_of_direct_absorption_at_1_per_μm_eV": 3.04, "onset_above_band_gap_eV": 0.34, "onset_of_direct_absorption_at_10_per_μm_eV": 4.48, "direct_absorption_at_589_nm_per_μm": 0, "efficiency_of_an_ideal_solar_cell_0.5_μm_thick_by_direct_absorption_percent": 3.6}, "ground_state": {"method": "r²SCAN+rVV10", "program": "dft", "energy_above_hull_meV_per_atom": 318, "magnetic_order": "ferromagnetic", "kind_of_order_is_decided_in_this_method": false}, "notes_on_the_results": {"notes": ["Every transition is moved up by 1.24 eV, which makes the least direct gap 2.77 eV, as in HSE06. The band gap in HSE06 is 2.70 eV, and without phonons nothing is absorbed between the two.", "The transition across r²SCAN+rVV10's least direct gap, at the zone-boundary point k = (0, 0.5, 0.5), is forbidden or nearly so: its Kane energy 2|p|²/m is under 0.01 eV. The first transition at that point whose mean Kane energy is 1 eV or more lies 1.64 eV higher.", "Some polarisation reaches 1 per μm at 2.97 eV, and each has done so by 3.78 eV. But they don't all reach it at once until 3.98 eV.", "Up to 10 eV, the mean ε₂, smoothed by 0.1 eV, has peaks of 3.3 at 4.7 eV, 4.2 at 5.5 eV, 4.6 at 6.4 eV and 3.2 at 8.6 eV.", "Sunlight (AM1.5G) offers 4.0 mA/cm² above the band gap of 2.70 eV, of which a film 500 nm thick on a mirror, with no reflection at its front, absorbs 1.6 by direct transitions. With only the radiative loss of a perfect absorber with that gap, a film's efficiency would be 3.6%.", "In a magnet one shift for all transitions is crude, and those within an ion's own shell, which colour many such crystals, are missing. Local fields, which are strong in a molecule or a molecular ion, would lower the index most along its bonds, and can halve the birefringence. If p, d or f levels of I form a band edge, spin–orbit coupling mixes them, which can brighten a weak or forbidden transition, though not one that parity forbids, and can shrink the spread between polarisations.", "The remaining notes are on the crystal's structure and ground state.", "The magnetic order is undecided, since the lowest states are too close to rank with confidence.", "The gap depends on the order: in r²SCAN+rVV10 and on the same k-points, another state, with opposed spins and no net moment, has a gap that is 0.08 eV wider."]}, "run_times": {"this_property": ["HSE06 single point with band energies (25 atoms, 24 k-points, bands at 7 k-points, spin-polarised): 48 s on 32 vCPUs (AMD EPYC).", "r²SCAN+rVV10 single point with independent-particle optics (25 atoms, 96 k-points, 166 bands, k·p interpolation between the k-points, spin-polarised): 2.0 min on 16 vCPUs (AMD EPYC).", "r²SCAN+rVV10 single point with independent-particle optics (25 atoms, 96 k-points, 1 k-point for the optics, 38 empty bands, spin-polarised): 80 s on 16 vCPUs (AMD EPYC).", "Together these used 80 vCPU-minutes."]}}